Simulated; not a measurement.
{"formula": "La2Zn15Ga2", "space_group": "R-3m", "property": "optical response and colour of a metal", "method": {"name": "r²SCAN", "program": "dft", "known_error": "In our tests on 21 metals, its reflectance near 633 nm missed the measured one by 4 percentage points in the median, but by 19 to 28 in copper, TiN and AuAl₂, and in an earlier test by 38 in VN."}, "notes": ["The spectrum is that of independent particles, without local fields or spin–orbit coupling. The free electrons' damping isn't calculated, but taken as 0.1 eV. The transitions between bands are smeared by 0.1 eV, and their lifetimes, which would smooth peaks and dips, are left out.", "A reflectance is a flat surface's at normal incidence, and the colour is that of its mirror reflection in daylight. They and ε are means over polarisations. The film is free-standing and has that mean ε, and the sunlight is AM1.5G. The sphere is far smaller than the wavelength, and a value for a range is a mean over photon energy.", "r²SCAN misplaces the f levels of La, so the transitions from or to them are unreliable.", "The lowest plasmon is taken as the first energy at which ε₁ rises through zero with an ε₂ under 2, or under 5 if that zero is sharp. The strongest peak of energy loss can lie far higher. Over 8 eV ε₁ often grazes zero, so the plasmon can be many eV wide, and another zero could have counted. Its energy hasn't been tested against measurement."], "structure": {"cell": {"a": 9.096, "c": 13.084}, "sites": [["La", "6c", 0, 0, 0.335], ["Zn", "9d", 0.5, 0, 0.5], ["Zn", "18f", 0.2977, 0, 0], ["Zn", "18h", 0.1622, 0.8378, 0.4898], ["Ga", "6c", 0, 0, 0.0976]], "relaxed_in": "r²SCAN", "starting_structure": "a calculated one from the Alexandria database"}, "values": {"unscreened_plasma_energy_of_free_electrons_eV": 4.28, "least_unscreened_plasma_energy_over_polarisations_eV": 4.02, "polarisation_of_plasmon_and_onset": "along c", "lowest_plasmon_eV": 12.62, "interband_onset_eV": null, "reflectance_percent": {"450 nm": 71, "550 nm": 69, "633 nm": 67, "650 nm": 66}, "permittivity_at_633_nm": {"ε1": -3.9, "ε2": 44}, "interband_ε2": {"0.5 eV": 63, "0.75 eV": 58, "1 eV": 51, "1.25 eV": 46, "1.5 eV": 41, "2 eV": 43, "3 eV": 15, "5 eV": 6.0}, "plasmonic_quality_−ε1/ε2_at_633_nm": 0.09, "colour_CIELAB": {"L*": 87, "a*": -1, "b*": -1, "C*": 2}, "sunlight_absorbed_by_an_opaque_piece_percent": 32, "daylight_through_a_10_nm_film_percent": 10, "width_of_hyperbolic_range_eV": 0.0, "absorption_of_a_small_sphere_in_water_um2_per_um3": {"400 to 700 nm": 8.7, "700 to 1350 nm": 3.2}, "mean_interband_ε2_from_800_to_2500_nm": 51}, "ground_state": {"method": "r²SCAN", "program": "dft", "energy_above_hull_meV_per_atom": 41, "magnetic_order": "none"}, "notes_on_the_results": {"notes": ["The free electrons' plasma energy is 4.28 eV (4.0 across c and 4.8 along c). The plasmon is given for light polarised along c, where the crystal conducts best. That polarisation's ε₁ first rises through zero at 1.05 eV, but with an ε₂ of 36 that is too damped to count as a plasmon. The lowest zero that is sharp, or has little loss, is the plasmon at 12.62 eV.", "For light polarised along c, the ε₂ of the transitions between bands is already over 1 at 0.3 eV, the lowest energy that is looked at, so no onset is given. A clear window, in which it stays under 1 just above the plasmon, is looked for only where the plasmon lies under 5 eV.", "At 633 nm, by axis, ε is −6.9 + 44i across c and 2.0 + 44i along c. Depending on the polarisation, it reflects 68% across c and 65% along c, a contrast of 3 points.", "The absorption of a small sphere of it in water has no strong, clear peak between 0.5 and 5 eV, but rises to 59 μm² per μm³ by 5 eV. The sphere's plasmon needs ε₁ near −3.5 and a small ε₂.", "From 0.66 eV to 1.05 eV, ε₁ is negative for one polarisation and positive for another, and that is the widest of several such stretches. But to count as hyperbolic it has to be larger in size than ε₂ in both, and no such range is 0.05 eV wide. Within that stretch it comes nearest at 0.95 eV, where ε is 5.9 + 61i across c and −7.4 + 38i along c."]}, "run_times": {"this_property": ["r²SCAN single point with independent-particle optics (19 atoms, 200 k-points, 233 bands, k·p interpolation between the k-points): 11 min on 4 vCPUs (Intel Xeon)."]}}